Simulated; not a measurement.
{"formula": "Ti2IrPdGa2", "space_group": "P-6m2", "property": "orbital make-up of the electronic states", "method": {"name": "r²SCAN, with Löwdin's projections of the states", "program": "our DFT code", "known_error": "In our tests on 61 crystals, our DFT code and VASP agreed within 0.05 eV on a centre and 1 point on a share nine times in ten, but another choice of orbitals often changes a share by 10 to 60% of itself, and typically moves a centre by 0.1 eV, or by 0.3 for an early metal's d and 0.7 for a metal's p."}, "notes": ["Our DFT code projects the states on free atoms' orbitals, made orthogonal by Löwdin's method, and our own script averages over energy, so counts and shares are approximate.", "A shell's centre is the mean energy of the middle 80% of its filled states, over all its element's atoms, and its marks are the means around their 10% and 90% points. Its count includes its share of the bonds, so a formally empty shell has one too.", "Energies are from the Fermi level, and states are counted down to −12 eV, or −17 for Ti 3d, Ga 4s and Ga 4p. A shell may have gaps between its marks, so its centre is a mean and needn't be a level. Weight in a distant band can pull a mark far out, and the centre too.", "Densities of states are of both spins, and are converged to about 5%, except beside narrow peaks and in dips. Those at the Fermi level are averaged over about 0.1 eV, so beside a steep edge they take in its tail.", "The rest of the states lies in shells that aren't named, such as most elements' outer s, or in no orbital, as between the atoms. Most metals' empty p shells aren't projected on, so their neighbours' counts and shares take in part of that weight.", "These states are calculated without spin–orbit coupling, which would split Ir 5d."], "caution": "The crystal's structure or ground state is in some doubt; see the notes after the results.", "structure": {"cell": {"a": 4.378, "c": 5.411}, "sites": [["Ti", "2g", 0, 0, 0.2374], ["Ir", "1c", "1/3", "2/3", 0], ["Pd", "1f", "2/3", "1/3", 0.5], ["Ga", "1d", "1/3", "2/3", 0.5], ["Ga", "1e", "2/3", "1/3", 0]], "relaxed_in": "r²SCAN", "starting_structure": "a calculated one from the Open Quantum Materials Database"}, "values": {"filled_shells": {"Ti 3d": {"electrons_per_atom": 2.8, "centre_eV": -2.02, "lower_mark_eV": -5.3, "upper_mark_eV": -0.4}, "Ir 5d": {"electrons_per_atom": 8.0, "centre_eV": -3.26, "lower_mark_eV": -5.1, "upper_mark_eV": -1.4}, "Pd 4d": {"electrons_per_atom": 9.2, "centre_eV": -3.88, "lower_mark_eV": -5.3, "upper_mark_eV": -2.3}, "Ga 4s": {"electrons_per_atom": 1.2, "centre_eV": -7.42, "lower_mark_eV": -9.2, "upper_mark_eV": -2.7}, "Ga 4p": {"electrons_per_atom": 2.5, "centre_eV": -3.48, "lower_mark_eV": -6.4, "upper_mark_eV": -0.8}}, "states_at_the_fermi_level_per_eV_per_atom": 0.68, "mean_states_per_eV_per_atom_in_ranges_from_the_fermi_level": {"−1.5 to 0 eV": 0.6, "−0.3 to 0 eV": 0.52, "0 to 0.3 eV": 0.56, "0 to 1.5 eV": 0.78}, "shares_at_the_fermi_level_percent": {"Ti 3d": 55, "Ga 4p": 15, "Ir 5d": 13, "Pd 4d": 6, "Ga 4s": 3, "the rest": 8}, "states_at_the_fermi_level_per_eV_per_atom_of_its_element": {"Ti 3d": 1.13, "Ir 5d": 0.54, "Pd 4d": 0.24, "Ga 4s": 0.064, "Ga 4p": 0.31}}, "ground_state": {"method": "r²SCAN", "program": "our DFT code", "energy_above_hull_meV_per_atom": 48, "magnetic_order": "antiferromagnetic"}, "notes_on_the_results": {"notes": ["Within 1.5 eV of the Fermi level the density of states, per eV and atom and averaged over about 0.1 eV, is highest (1.23) at the upper end of that range. Within 1.5 eV of the Fermi level it is lowest (0.33) at −0.35 eV.", "The remaining notes are on the crystal's structure and ground state.", "Only some starts reach its moments, and DFT often gives such a metal moments that the real one lacks, so this one's may not be real."]}, "run_times": {"this_property": ["Our DFT code, r²SCAN single point with density of states (24 atoms, 128 k-points, 960-point k-mesh for the density of states, spin-polarised): 4.8 min on 16 vCPUs (AMD EPYC)."]}}